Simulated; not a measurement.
{"formula": "Na3PdCr2S6", "space_group": "C2/m", "property": "effective masses", "method": {"name": "r²SCAN without spin–orbit coupling or phonons, as the bare bands' conductivity masses, averaged over each edge's carriers at 300 K", "program": "The DFT code and BoltzTraP2 26.3.1"}, "notes": ["A carrier's mass is the harmonic mean over directions.", "The distance to the next band is the least at one k-point, among the states within 0.1 eV of the edge.", "The moments are held in their order, which a real crystal may have lost at 300 K. Another order, even of nearly the same energy, can halve or double a heavy mass.", "The remaining notes are on the crystal's structure and ground state.", "r²SCAN can choose the wrong magnetic order, or give one to a crystal that really has none."], "caution": "Some of these results are doubtful; see the notes after them.", "structure": {"cell": {"a": 6.188, "b": 10.86, "c": 6.75, "beta": 107.24}, "sites": [["Na", "2a", 0, 0, 0], ["Na", "4g", 0, 0.3369, 0], ["Pd", "2d", 0, 0.5, 0.5], ["Cr", "4h", 0, 0.169, 0.5], ["S", "4i", 0.2328, 0, 0.6922], ["S", "8j", 0.241, 0.329, 0.7058]], "relaxed_in": "r²SCAN", "starting_structure": "a calculated one from the Alexandria database"}, "values": {"electron_mass_mₑ": 4.6, "electron_masses_by_direction_mₑ": {"at 7° from a": 2.2, "along b": 9.0, "at 7° from the normal to the ab plane": 10}, "electron_density_of_states_mass_mₑ": 6.2, "effective_density_of_conduction_states_at_300_K_per_cm3": 3.8e+20, "distance_to_the_next_conduction_band_of_its_spin_eV": 0.11, "hole_mass_mₑ": 1.7, "hole_masses_by_direction_mₑ": {"along a": 1.1, "along b": 1.3, "normal to the ab plane": 12}, "hole_density_of_states_mass_mₑ": 2.7, "effective_density_of_valence_states_at_300_K_per_cm3": 1.1e+20, "distance_to_the_next_valence_band_of_its_spin_eV": 0.86}, "ground_state": {"method": "r²SCAN", "program": "dft", "energy_above_hull_meV_per_atom": 48, "magnetic_order": "antiferromagnetic"}, "notes_on_the_results": {"notes": ["The gap of these bands, 0.29 eV, is well under HSE06's, 0.98, but HSE06 can overstate the gaps of such compounds, so either may be the nearer.", "The real crystal may be a metal, without these band edges.", "The magnetic cell is twice as large as the crystal's primitive cell. That folds the bands, so the next band can be the same one, brought from another wavevector.", "The remaining notes are on the crystal's structure and ground state.", "Calculated moments can open a gap as narrow as this crystal's in one that is really a metal, as r²SCAN's do in TaSe₂, though a real gap may also be wider."], "on_the_method": {"known_error": "We have no test on magnets or on bands as narrow as its electrons', whose masses depend strongly on the functional, and whose real carriers often hop as small polarons."}}, "run_times": {"this_property": ["r²SCAN single point with band energies, 5 runs (24 atoms, 256 k-points, spin-polarised): from 30 s (bands at 44 k-points) to 2.1 min (bands at 320 k-points) on 16 vCPUs, summing to 6.4 min.", "BoltzTraP2, band interpolation and Boltzmann transport (24 atoms, 8 bands, 542 irreducible k-points): 6 s on 4 vCPUs (AMD EPYC).", "Together these used 1.7 vCPU-hours."]}}